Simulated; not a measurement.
{"formula": "Er2O2Se", "space_group": "P-3m1", "property": "effective masses", "method": {"name": "r²SCAN without spin–orbit coupling or phonons, as the bare bands' conductivity masses, averaged over each edge's carriers at 300 K", "program": "Our DFT code and BoltzTraP2 26.3.1", "known_error": "We have no test with 4f electrons in the core, and in our tests against HSE06 with spin–orbit coupling, r²SCAN's mean masses were 8% off for the electrons of 12 semiconductors and 13% off for the holes of nine, which were mostly too light."}, "notes": ["A carrier's mass is the harmonic mean over directions.", "The distance to the next band is the least at one k-point, among the states within 0.1 eV of the edge.", "Real 4f levels, which are left out, can lie within the gap, and then take the place of a band edge.", "The remaining notes are on the crystal's structure and ground state.", "Er is calculated as trivalent, with its 4f electrons held in the core, so their moment and levels are left out. Its PAW file is pslibrary's, regenerated with an added f projector that was set by agreement with VASP.", "The gap in r²SCAN is usually too narrow, but the 4f levels that are left out, above all Pr's and Tb's, can really lie inside a wide gap, and make the real one narrower still."], "caution": "Some of these results are doubtful; see the notes after them.", "values": {"electron_mass_mₑ": 0.63, "electron_masses_by_direction_mₑ": {"in the ab plane": 0.58, "along c": 0.77}, "electron_density_of_states_mass_mₑ": 1.0, "effective_density_of_conduction_states_at_300_K_per_cm3": 2.5e+19, "conduction_bottom_at": "K", "distance_to_the_next_conduction_band_eV": 1.73, "hole_mass_mₑ": 0.73, "hole_masses_by_direction_mₑ": {"in the ab plane": 0.52, "along c": 4.7}, "hole_density_of_states_mass_mₑ": 2.0, "effective_density_of_valence_states_at_300_K_per_cm3": 7e+19, "valence_top_at": "A", "distance_to_the_next_valence_band_eV": 0.0}, "structure": {"cell": {"a": 3.779, "c": 6.724}, "sites": [["Er", "2d", "1/3", "2/3", 0.2918], ["O", "2d", "1/3", "2/3", 0.6253], ["Se", "1a", 0, 0, 0]], "relaxed_in": "r²SCAN", "starting_structure": "a measured one from the Crystallography Open Database"}, "ground_state": {"method": "r²SCAN", "program": "our DFT code", "energy_above_hull_meV_per_atom": 0, "magnetic_order_without_4f_moments": "none"}, "notes_on_the_results": {"notes": ["Two bands meet at the valence top.", "HSE06 puts the conduction bottom at Γ, so the electrons' masses may differ from these.", "The remaining notes are on the crystal's structure and ground state.", "An estimate puts this formula's other structure higher. It rests on a stored DFT result in VASP's r²SCAN, shifted by a fit to the scale of our DFT code's r²SCAN. Only the shift depends on a structure that a learned potential relaxed."]}, "run_times": {"this_property": ["Our DFT code, r²SCAN single point with band energies, 5 runs (5 atoms, 144 k-points): from 7 s (bands at 84 k-points) to 13 s (bands at 320 k-points) on 4 vCPUs (AMD EPYC), summing to 46 s.", "BoltzTraP2, band interpolation and Boltzmann transport (5 atoms, 3 bands, 472 irreducible k-points): 7 s on 4 vCPUs (AMD EPYC).", "Together these used 3.5 vCPU-minutes."]}}